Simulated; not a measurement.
{"formula": "La3Ni3Si7", "space_group": "Amm2", "property": "surface energy and work function", "of": {"face": "(0 0 1)", "terminations": ["Ni, with 2 Si at 1.01 Å beneath it as cut", "La, with Si at 1.01 Å and Si at 2.38 Å beneath it as cut"]}, "method": {"name": "r²SCAN on a slab", "program": "dft", "known_error": "In our r²SCAN tests, work functions were 0.2 eV too low on average and up to 0.7 (37 faces of 16 crystals), and five elements' mean surface energies within 21% of measurement; compounds' are untested."}, "notes": ["The slab has no spin, so any moment that Ni would take up at the face is left out.", "The surface stress is rough: in our test on one face of a metal, it went from 0.8 to 1.9 N/m with the mesh and the thickness.", "The slab's two sides differ, so its energy and stress are their means, and any pair of numbers is in the order of the terminations.", "The slab is bare and stoichiometric. A learned potential (PET-OMat) chose its cut and starting positions, from which r²SCAN relaxed it, with its middle held. A reconstruction may have been missed, and no other thickness was tried."], "values": {"mean_surface_energy_J_per_m2": 1.5, "work_function_eV": [4.54, 2.32], "mean_tensile_surface_stress_averaged_over_directions_N_per_m": 0.8, "outer_atoms_move_out_from_slab_middle_A": [{"Ni": -0.18}, {"La": -0.12}]}, "structure": {"cell": {"a": 4.221, "b": 4.129, "c": 26.175}, "sites": [["La", "2a", 0, 0, 0], ["La", "2a", 0, 0, 0.3672], ["La", "2b", 0.5, 0, 0.682], ["Ni", "2a", 0, 0, 0.1321], ["Ni", "2b", 0.5, 0, 0.548], ["Ni", "2b", 0.5, 0, 0.8135], ["Si", "2a", 0, 0, 0.2192], ["Si", "2a", 0, 0, 0.5899], ["Si", "2a", 0, 0, 0.7753], ["Si", "2b", 0.5, 0, 0.0902], ["Si", "2b", 0.5, 0, 0.2748], ["Si", "2b", 0.5, 0, 0.4581], ["Si", "2b", 0.5, 0, 0.9059]], "relaxed_in": "r²SCAN", "starting_structure": "a calculated one from the Materials Project", "slab": {"atoms": 13, "thickness_A": 13.1, "surface_cell": {"a": 4.13, "b": 4.22, "gamma": 90.0}}}, "ground_state": {"method": "r²SCAN", "program": "dft", "energy_above_hull_meV_per_atom": 0, "magnetic_order": "none"}, "notes_on_the_results": {"notes": ["The cut breaks 23.0 La–Ni (3.27 Å), 23.0 La–Si (3.17 to 3.21 Å) and 5.7 Ni–Si (2.42 Å) bonds per nm², for the two new faces together.", "Another cut of this face gives 1.57 J/m², as the mean of its two sides."]}, "run_times": {"this_property": ["The learned potential PET-OMat, first guess at the structure, which DFT may not use (13 atoms): 8 s on 4 vCPUs (AMD EPYC).", "The learned potential PET-OMat, screening and relaxations of candidate slabs, 4 runs (at most 112 atoms): from 26 s (1 face) to 3.5 min (16 faces) on 16 vCPUs, summing to 5.7 min.", "r²SCAN relaxation in a fixed cell, 5 runs (cell with vacuum): from 19 s (13 atoms, 81 k-points, 4 steps) to 2.6 min (78 atoms, 15 k-points, 6 steps) on 16 vCPUs (Intel Xeon), summing to 5.7 min.", "r²SCAN single point, 8 runs: from 20 s (13 atoms, 910 k-points) to 3.2 min (78 atoms, 35 k-points, cell with vacuum) on 16 vCPUs, summing to 11 min.", "r²SCAN single point, 2 runs: 4.2 min (13 atoms, 1,120 k-points) and 5.2 min (26 atoms, 560 k-points) on 4 vCPUs (Intel Xeon).", "Together these used 6.6 vCPU-hours.", "These runs were for 5 cuts of its faces together."]}}